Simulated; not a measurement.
{"formula": "Zn2PaNpO8", "space_group": "C2/m", "property": "spin–orbit splittings at the band edges", "method": {"name": "r²SCAN with spin–orbit coupling", "program": "dft", "known_error": "In our tests on 11 semiconductors with no atom heavier than tellurium, r²SCAN's split-off energies were typically 5% under the measured ones (in Carrier and Wei, arXiv:cond-mat/0403409), while its gaps are usually too narrow, and its spin splittings have had only one test against measurement (Sakano et al., arXiv:1205.3005)."}, "notes": ["The bands, and so the gap, were made self-consistent with spin–orbit coupling, with no atom moved.", "The crystal has an inversion, which with time reversal keeps every level twofold, so no band's spins are split.", "Coordinates of k are in the reciprocal axes of the conventional cell.", "The remaining notes are on the crystal's structure and ground state.", "Few compounds of Pa have been made, so a missing competing phase is likelier than usual.", "Where empty 5f levels set the gap, that in r²SCAN can be far narrower than a hybrid functional's, and we haven't tested it against measurement.", "With spin–orbit coupling a gap in r²SCAN is usually too narrow, so it needn't be nearer the real one than the gap without."], "structure": {"cell": {"a": 6.779, "b": 6.386, "c": 7.15, "beta": 92.11}, "sites": [["Zn", "4i", 0.4833, 0, 0.7799], ["Pa", "2a", 0, 0, 0], ["Np", "2c", 0, 0, 0.5], ["O", "4i", 0.2712, 0, 0.5155], ["O", "4i", 0.3016, 0, 0.0025], ["O", "8j", 0.0024, 0.2007, 0.263]], "relaxed_in": "r²SCAN", "starting_structure": "a calculated one from the Alexandria database"}, "values": {"r²SCAN_gap_without_the_coupling_eV": 0.95, "r²SCAN_gap_with_the_coupling_eV": 0.79, "valence_top_at": "zone-boundary point k = (1, 0, 0)", "conduction_bottom_at": "zone-boundary point k = (1, 0, −0.5)", "valence_spin_splitting_meV": 0, "valence_spin_splitting_coefficient_α_eV_Å": 0, "conduction_spin_splitting_meV": 0, "conduction_spin_splitting_coefficient_α_eV_Å": 0}, "ground_state": {"method": "r²SCAN", "program": "dft", "energy_above_hull_meV_per_atom": 62, "magnetic_order": "none"}, "notes_on_the_results": {"notes": ["Without the coupling, the conduction edge at the zone-boundary point k = (1, 0, 0) has three levels within 926 meV. With it, the second pair of levels there lies 668 meV higher than the first, and the third 1.11 eV higher. The closest fit to one threefold level has a split-off energy of 532 meV. That doesn't count as a value, since they may be unrelated f levels of Np or Pa.", "Without the coupling, the valence edge isn't a threefold level that lies clear of the other bands, so it gets no split-off energy."]}, "run_times": {"this_property": ["r²SCAN+SOC single point with band energies (12 atoms, 100 k-points, with a search for the band edges over many further k-points): 2.7 min on 16 vCPUs (Intel Xeon)."]}}